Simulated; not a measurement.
{"formula": "Y4AlN3", "space_group": "P6_3/mmc", "property": "surface energy and work function", "of": {"face": "(1 0 -1 2)", "termination": "half a plane of Y, with N at 1.26 Å, Al at 1.40 Å, half a plane of Y at 1.83 Å, YN at 2.55 Å, half a plane of Y at 2.94 Å, Y at 3.18 Å, 2 N at 3.85 Å, N at 4.20 Å, Al at 4.34 Å, Y at 4.53 Å, half a plane of Y at 4.77 Å and YN at 5.16 Å beneath it as cut"}, "method": {"name": "r²SCAN on a slab", "program": "dft", "known_error": "In our r²SCAN tests, work functions were 0.2 eV too low on average and up to 0.7 (37 faces of 16 crystals), and five elements' mean surface energies within 21% of measurement; compounds' are untested."}, "notes": ["The surface stress is rough: in our test on one face of a metal, it went from 0.8 to 1.9 N/m with the mesh and the thickness.", "The cut isn't flat, but goes round some atoms.", "The cut breaks 29.4 Y–Y (3.41 to 3.48 Å), 12.6 Y–N (2.38 to 2.50 Å) and 6.3 Y–Al (3.22 Å) bonds per nm², for the two new faces together.", "The slab is bare and stoichiometric. A learned potential (PET-OMat) chose its cut and starting positions, from which r²SCAN relaxed it, with its middle held. A reconstruction may have been missed, and no other thickness was tried."], "values": {"surface_energy_J_per_m2": 1.44, "work_function_eV": 2.8, "tensile_surface_stress_averaged_over_directions_N_per_m": 2.0, "outer_atoms_move_out_from_slab_middle_A": {"Y": -0.19}}, "structure": {"cell": {"a": 3.478, "c": 26.678}, "sites": [["Y", "4e", 0, 0, 0.1555], ["Y", "4f", "1/3", "2/3", 0.0517], ["Al", "2c", "1/3", "2/3", 0.25], ["N", "2a", 0, 0, 0], ["N", "4f", "1/3", "2/3", 0.6078]], "relaxed_in": "r²SCAN", "starting_structure": "a calculated one from the Open Quantum Materials Database", "slab": {"atoms": 64, "thickness_A": 11.8, "surface_cell": {"a": 3.48, "b": 27.35, "gamma": 90.0}}}, "ground_state": {"method": "r²SCAN", "program": "dft", "energy_above_hull_meV_per_atom": 86, "magnetic_order": "none"}, "run_times": {"this_property": ["The learned potential PET-OMat, first guess at the structure, which DFT may not use (16 atoms): 9 s on 4 vCPUs (AMD EPYC).", "The learned potential PET-OMat, screening and relaxations of candidate slabs, 4 runs: from 47 s (at most 112 atoms, 1 face) to 4.8 min (at most 112 atoms, 14 faces) on 16 vCPUs, summing to 9.2 min.", "r²SCAN relaxation in a fixed cell (16 atoms, 121 k-points, cell with vacuum, 5 steps): 32 s on 4 vCPUs (Intel Xeon 6975P-C).", "r²SCAN single point, 3 runs (16 atoms): from 27 s (256 k-points, cell with vacuum) to 2.7 min (736 k-points) on 4 vCPUs (Intel Xeon), summing to 3.6 min.", "r²SCAN relaxation in a fixed cell, 2 runs (64 atoms, 22 k-points, cell with vacuum, 6 steps): 1.8 to 1.9 min each on 16 vCPUs.", "r²SCAN single point, 3 runs: from 31 s (16 atoms, 1,056 k-points) to 99 s (64 atoms, 32 k-points, cell with vacuum) on 16 vCPUs (AMD EPYC), summing to 3.5 min.", "Together these used 4.7 vCPU-hours.", "These runs were for 3 cuts of its faces together."]}}